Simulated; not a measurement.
{"formula": "RbAgSe4", "space_group": "P2_12_12_1", "property": "point defect", "of": {"defect": "interstitial H"}, "method": {"name": "r²SCAN+rVV10 supercell at one k-point, searched from several starting structures in PBEsol, corrected for its size, and set against HSE06's band edges", "program": "VASP 6.6.1, with our DFT code for the band edges and the permittivity, and pydefect 0.10.1 for the correction"}, "notes": ["Charges from +1 to −1 were calculated, in a supercell of 48 atoms whose images lie 10.6 Å apart. There, at one mean-value k-point, away from Γ, VASP relaxed eleven defect structures with PBEsol, and then, with r²SCAN+rVV10, the best at each charge that the defect held. A relaxation stops, often at its first step in the second functional, once it is predicted to gain under 4 meV more in the first or 8 meV in the second, and that gain is counted. One that runs out of steps may have up to 50 meV left. The size correction (after Kumagai and Oba) uses a static permittivity of 8.6 to 9.8 by axis.", "H₂ is taken as no richer than at 1000 K and 1 bar, and all else is at 0 K.", "The remaining notes are on the crystal's structure and ground state.", "r²SCAN+rVV10 puts Cu's and Ag's filled d levels too high, so such a compound's gap is typically 0.6 to 1.1 eV too narrow, and can close."], "caution": "Some of these results are doubtful; see the notes after them.", "structure": {"cell": {"a": 5.765, "b": 8.852, "c": 13.274}, "sites": [["Rb", "4a", 0.1654, 0.055, 0.3388], ["Ag", "4a", 0.0353, 0.1349, 0.0661], ["Se", "4a", 0.0873, 0.5799, 0.9227], ["Se", "4a", 0.1301, 0.6825, 0.6153], ["Se", "4a", 0.135, 0.3626, 0.8168], ["Se", "4a", 0.1917, 0.8617, 0.1034]], "relaxed_in": "r²SCAN+rVV10", "starting_structure": "a measured one from the Crystallography Open Database"}, "values": {"host_band_gap_eV": 1.95, "stable_charges": [1, 0, -1], "transition_levels": [{"charges": "+1/0", "above_valence_band_eV": 0.75, "below_conduction_band_eV": 1.2}, {"charges": "0/-1", "above_valence_band_eV": 0.78, "below_conduction_band_eV": 1.16}], "formation_energy_with_fermi_level_at_valence_band_top_eV": {"+1": 0.65, "0": 1.4, "-1": 2.19}, "formation_energy_with_fermi_level_in_mid_gap_eV": 1.21, "growth_for_these_energies": {"favours_the_defect": "most", "chemical_potentials_from_elements_at_0_K_eV": {"H": -0.71}, "in_equilibrium_with": ["H₂ gas at 1000 K and 1 bar"]}, "unpaired_electrons": {"+1": 0, "0": 1, "-1": 0}, "capture_of_a_carrier": {"charge_before": 0, "captures": "electron", "zero_phonon_line_eV": 1.16, "relaxation_energy_eV": 0.18, "mean_phonon_energy_meV": 39, "huang_rhys_factor": null, "classical_barrier_to_nonradiative_capture_eV": 1.35, "emission_peak_if_radiative_eV": 0.98, "emission_width_at_300_K_eV": 0.25}}, "ground_state": {"method": "r²SCAN+rVV10", "program": "our DFT code", "energy_above_hull_meV_per_atom": 0, "magnetic_order": "none"}, "notes_on_the_results": {"notes": ["Aligned by the mean electrostatic potential, HSE06's valence-band top lies 0.32 eV below r²SCAN+rVV10's, and its conduction-band bottom 0.28 eV above r²SCAN+rVV10's, whose gap is 1.35 eV with the supercell's settings. Unless it is said below, a deep level stays put while those edges move, so its depth changes by that edge's shift.", "At a charge of +1, it has 1 Se at 1.50 Å. At a charge of 0, with one unpaired electron and 51% of the atoms' spin on two Se, it has 1 Se at 1.51 Å. At a charge of −1, it has 1 Se at 1.48 Å.", "At a charge of 0 the defect can capture an electron from the conduction-band bottom, which frees 1.16 eV. The atoms then move, by 3.4 amu^½ Å in mass-weighted distance, and give 0.18 eV to phonons, so the emission peaks at 0.98 eV. Of that relaxation, 0.05 eV is the correction for the cell's size, mostly for the ions' polarisation beyond it. The motion and its forces are only those within the cell. By the forces that set off that motion, the phonons' mean energy is 39 meV, and so the Huang–Rhys factor is 4.6. That makes the band 0.20 eV wide at half its height in the cold, and 0.25 eV at 300 K. The two states' parabolas cross 1.4 eV up, which is the classical barrier to capture without light. Any error in HSE06's gap passes into these energies. Stiff modes rule the phonons' mean energy, and far softer ones the atoms' motion, so that Huang–Rhys factor can't be trusted. The electron is taken from its band's edge, though by this method it first traps itself in this crystal, by 0.23 eV, which would lower the zero-phonon line by as much. In our tests in GaN, this method's emission peaks were 0.15 to 0.9 eV too low.", "H is bonded at −1 as it is at +1, so it isn't a hydride there, and the two electrons are on the host.", "The charge 0 is stable by only 0.02 eV, which is within this method's error, so it may not be stable at all. Only its likeliest places were calculated, so a lower one may have been missed. Only the nearest neighbours are listed, so longer bonds may be left out."], "on_the_method": {"known_error": "This sort of defect wasn't checked systematically, but donors' levels deeper than 0.1 eV were 0.4 eV from measured ones on average, and anion vacancies' 0.6 eV; formation energies were 0.5 eV off for Schottky and Frenkel pairs, nearly all in halides, and a like calculation of neutral oxygen vacancies was 0.8 eV off."}}, "run_times": {"this_property": ["Our DFT code, r²SCAN single point (24 atoms, 16 k-points): 30 s on 4 vCPUs (AMD EPYC).", "Our DFT code, r²SCAN single point (24 atoms, 60 k-points): 22 s on 16 vCPUs (AMD EPYC).", "Our DFT code, r²SCAN single point with band energies, 2 runs (24 atoms, 16 k-points): 21 s (bands at 21 k-points) and 38 s (bands at 43 k-points) on 16 vCPUs (AMD EPYC).", "Our DFT code, r²SCAN single point with band energies, 2 runs (24 atoms): 36 s (16 k-points, bands at 6 k-points) and 49 s (32 k-points, bands at 4 k-points) on 4 vCPUs (AMD EPYC).", "Our DFT code, HSE06 single point with band energies (24 atoms, 16 k-points, bands at 3 k-points): 4.8 min on 32 vCPUs (AMD EPYC).", "Our DFT code, r²SCAN DFPT Γ-point phonons, permittivity and Born charges with their ground state (24 atoms, 36 k-points, further k-points of its own for the field's response): 6.9 min on 16 vCPUs (AMD EPYC).", "pydefect, finite-size charge corrections, 13 runs: 2 s each on 4 vCPUs, summing to 26 s.", "Its runs, timed or not, include those on the perfect crystal, and any on an element, but not those behind its hull of competing phases."]}}